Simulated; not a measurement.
{"formula": "YPaN2Te", "space_group": "I4mm", "property": "Bader charges", "method": {"name": "r²SCAN, with Bader's analysis of the density", "program": "our DFT code", "known_error": "In our tests on over 100 crystals, our DFT code's and VASP's mean charges of an element differed by 0.01 e in the median, and by about 0.3 e at most, in perchlorates, where our DFT code's match a calculation with all the electrons."}, "notes": ["A Bader charge is not an oxidation state: in a salt it's usually smaller, and in an alloy it also counts how the atoms share the space.", "Our own script averages the atoms' charges, and gives any maximum of the density on a bond between two like atoms of a non-metal or metalloid to those atoms.", "The values leave out spin–orbit coupling.", "The remaining notes are on the crystal's structure and ground state.", "Few compounds of Pa have been made, so a missing competing phase is likelier than usual.", "The gap in r²SCAN is typically 20 to 30% too narrow, by our tests.", "With spin–orbit coupling a gap in r²SCAN is usually too narrow, so it needn't be nearer the real one than the gap without."], "values": {"mean_charges_e": {"Y": 2.0, "Pa": 2.45, "N": -1.62, "Te": -1.21}, "mean_basin_volumes_Å3": {"Y": 14.4, "Pa": 18.7, "N": 13.3, "Te": 39.3}}, "structure": {"cell": {"a": 3.975, "c": 12.541}, "sites": [["Y", "2a", 0, 0, 0], ["Pa", "2a", 0, 0, 0.3318], ["N", "4b", 0, 0.5, 0.4058], ["Te", "2a", 0, 0, 0.6624]], "relaxed_in": "r²SCAN", "starting_structure": "a calculated one from the Alexandria database"}, "ground_state": {"method": "r²SCAN", "program": "our DFT code", "energy_above_hull_meV_per_atom": 0, "magnetic_order": "none"}, "run_times": {"this_property": ["Our DFT code, r²SCAN single point with Bader charges (5 atoms, 400 k-points): 26 s on 4 vCPUs (Intel Xeon)."]}}